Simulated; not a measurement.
{"formula": "K2Bi2Al2O7", "space_group": "P-3m1", "property": "effective masses", "method": {"name": "r²SCAN without spin–orbit coupling or phonons, as the bare bands' conductivity masses, averaged over each edge's carriers at 300 K", "program": "The DFT code and BoltzTraP2 26.3.1", "known_error": "In our tests against HSE06 with spin–orbit coupling, r²SCAN's mean masses were 8% off for the electrons of 12 semiconductors and 13% off for the holes of nine, which were mostly too light."}, "notes": ["A carrier's mass is the harmonic mean over directions.", "The distance to the next band is the least at one k-point, among the states within 0.1 eV of the edge.", "Values are capped at 50 mₑ. A heavier mass is only rough, and the interpolation's noise can make it far too light."], "structure": {"cell": {"a": 5.744, "c": 8.059}, "sites": [["K", "2d", "1/3", "2/3", 0.4166], ["Bi", "2d", "1/3", "2/3", 0.8556], ["Al", "2c", 0, 0, 0.2155], ["O", "1a", 0, 0, 0], ["O", "6i", 0.1659, 0.8341, 0.7076]], "relaxed_in": "r²SCAN", "starting_structure": "a calculated one, made by putting other elements into a structure from the Materials Project or the Crystallography Open Database and relaxing it with the learned potential PET-OMat"}, "values": {"electron_mass_mₑ": 0.7, "electron_masses_by_direction_mₑ": {"in the ab plane": 0.59, "along c": 1.1}, "electron_density_of_states_mass_mₑ": 1.1, "effective_density_of_conduction_states_at_300_K_per_cm3": 2.9e+19, "conduction_bottom_at": "K", "distance_to_the_next_conduction_band_eV": 1.23, "hole_mass_mₑ": 2.2, "hole_masses_by_direction_mₑ": {"in the ab plane": 1.5, "along c": "over 50"}, "hole_density_of_states_mass_mₑ": 4.0, "effective_density_of_valence_states_at_300_K_per_cm3": 2e+20, "valence_top_at": "Γ", "distance_to_the_next_valence_band_eV": 0.03}, "ground_state": {"method": "r²SCAN", "program": "dft", "energy_above_hull_meV_per_atom": 11, "magnetic_order": "none"}, "notes_on_the_results": {"notes": ["Holes, whose edge lies at Γ: 1.46 mₑ in the ab plane and 230 along c, with a harmonic mean of 2.19. Their density-of-states mass, with all bands and valleys, is 3.97 mₑ. At the edge's own wavevector, the next band lies 0.05 eV lower. Among the states within 0.1 eV of the edge, that vertical distance falls to about 0.03 eV.", "The remaining notes are on the crystal's structure and ground state.", "Without spin–orbit coupling, a wide gap in r²SCAN of an oxide of Bi is typically within about 10% of the measured edge of absorption."]}, "run_times": {"this_property": ["r²SCAN single point with band energies (13 atoms, 48 k-points, bands at 32 k-points): 9 s on 4 vCPUs (Intel Xeon).", "r²SCAN single point with band energies, 4 runs (13 atoms, 48 k-points): from 7 s (bands at 163 k-points) to 10 s (bands at 320 k-points) on 16 vCPUs (Intel Xeon), summing to 34 s.", "BoltzTraP2, band interpolation and Boltzmann transport (13 atoms, 6 bands, 270 irreducible k-points): 7 s on 4 vCPUs (Intel Xeon).", "Together these used 10 vCPU-minutes."]}}